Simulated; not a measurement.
{"formula": "Ba6Sb3P", "space_group": "P2_1/c", "property": "Mössbauer parameters", "of": {"nucleus": "121Sb"}, "method": {"name": "r²SCAN+rVV10", "program": "dft", "known_error": "In our tests its isomer shifts missed 16 measured ones by 0.5 mm/s on average, and its quadrupole couplings missed 83 measured ones of various elements, three of them Sb's, by 10% in the median."}, "notes": ["The parameters are for atoms at rest. Velocities are for the γ ray of 37.13 keV. The coupling is eQVzz, for the ground level's tabulated quadrupole moment Q of −543 mb (Stone, IAEA, INDC(NDS)-0833, 2021). A site's number counts its element's sites in the structure's order.", "The isomer shift is against InSb, from the density at the nucleus by a straight line that is fitted to the measured shifts of 16 sites. In our tests that line put InSb itself at +0.47 mm/s, and not at zero. How well it ranks similar crystals hasn't been tested.", "Spin–orbit coupling is left out, which can move the gradients at and beside Sb. In our tests it moved some heavy elements' by next to nothing, and Bi's in Bi₂Se₃ by over half.", "The remaining notes are on the crystal's structure and ground state.", "Without spin–orbit coupling, a narrow gap in r²SCAN+rVV10 of a compound of Sb, Te, Hg or Tl can be too wide as well as too narrow."], "values": {"sites": {"Sb1": {"isomer_shift_mm_per_s": 0.98, "quadrupole_coupling_mm_per_s": -3.85, "Vzz_1e21_V_per_m2": 8.78, "asymmetry": 0.32, "Vzz_axis": "at 64° to its shortest bond (to Ba)"}, "Sb2": {"isomer_shift_mm_per_s": 0.87, "quadrupole_coupling_mm_per_s": 2.81, "Vzz_1e21_V_per_m2": -6.4, "asymmetry": 0.57, "Vzz_axis": "towards a neighbouring Ba"}}, "mean_isomer_shift_mm_per_s": 0.91}, "structure": {"cell": {"a": 8.389, "b": 9.039, "c": 14.513, "beta": 125.22}, "sites": [["Ba", "4e", 0.1278, 0.1798, 0.433], ["Ba", "4e", 0.2537, 0.6968, 0.4284], ["Ba", "4e", 0.4038, 0.0724, 0.2597], ["Sb", "2a", 0, 0, 0], ["Sb", "4e", 0.2211, 0.0806, 0.7491], ["P", "2d", 0.5, 0, 0.5]], "relaxed_in": "r²SCAN+rVV10", "starting_structure": "a calculated one from the Alexandria database"}, "ground_state": {"method": "r²SCAN+rVV10", "program": "dft", "energy_above_hull_meV_per_atom": 57, "magnetic_order": "none"}, "notes_on_the_results": {"notes": ["By Löwdin's projections, Sb1's valence shell holds 1.51 s and 4.03 p electrons, of which the p orbital along the axis of Vzz holds 1.32 electrons, and the two across it 1.35 each on average; Sb2's valence shell holds 1.57 s and 4.03 p electrons, of which the p orbital along the axis of Vzz holds 1.35 electrons, and the two across it 1.34 each on average. These counts move charge from anions to cations, so they compare only between sites with like neighbours, and to about 0.03 electron. In our tests an imbalance of under 0.2 electron followed the gradient poorly. In a few test crystals an s electron was worth about −19 mm/s of shift, and a p electron +1."]}, "run_times": {"this_property": ["r²SCAN+rVV10 single point with electric field gradients (20 atoms, 54 k-points): 23 s on 16 vCPUs (AMD EPYC).", "r²SCAN+rVV10 single point (20 atoms, 54 k-points): 21 s on 16 vCPUs (AMD EPYC).", "Together these used 12 vCPU-minutes."]}}